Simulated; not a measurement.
{"material": "amorphous SiO₂/largely crystalline HfO₂ with an oxide layer of 50% Pm and 50% Sm, at 10.9×10¹⁴ cations/cm²", "family": "thinner and thicker dipole layers between amorphous silica and largely crystalline hafnia", "design": {"dopant": "Pm", "codopant": "Sm", "share": 50, "cations": 12}, "added_cations_1e14_per_cm2": {"Pm": 5.44, "Sm": 5.44}, "method": "Learned potentials made this structure. NEP89 quenched the two films, and PET-MAD relaxed them, and then, with every mass set to 25 u, melted the middle of the stack at 5000 K, held it at 3200 K for 4.5 ps, cooled it to 1400 K in 9 ps and then to 100 K, and relaxed it. r²SCAN in our DFT code at 500 eV (PAW, Γ point, dipole correction) then relaxed it for up to 12 steps, towards 0.12 eV/Å. Atoms tagged 0 stayed where the potentials put them, and those tagged 2 moved as one body. The undoped stacks' and crystalline oxides' values were calculated beforehand in our DFT code, with the same PAW files. A threshold shift is the vacuum step of a blank, which is the same stack with a layer of HfO₂, less this stack's. The learned potential is poor for open 4f shells, so it melted La in place of Pm, and only the DFT relaxation tells the two apart. There Pm is trivalent, with its 4f electrons held in the core, so their levels are left out of the gap. The learned potential is poor for open 4f shells, so it melted Y in place of Sm, and only the DFT relaxation tells the two apart. There Sm is trivalent, with its 4f electrons held in the core, so their levels are left out of the gap. The blank's layer has as many cations as this one. What HSE06 adds to the blank is taken from a blank with eight. No cell was tested for whether bonds still join the silica to the hafnia.", "check_against_measurements": "At this dose the method failed its check. With La, Al and Y, mean shifts from the blank were 0.37 V off, where predicting no shift gives 0.29, though the three came out in the measured order. From the stack with no layer, which wasn't the check's zero, they were 0.20 V off. The measured values were interpolated or scaled from other doses, and the other elements and quantities are unchecked at this one. No measured shift was compared for Pm. No measured shift was compared for Sm.", "limits": "There is no silicon channel, gate metal or fixed charge, and the layer was put at the interface by hand. The potentials have no explicit long-range electrostatics. PET-MAD's energies favour large dipoles more than r²SCAN's do, so it probably exaggerates differences between layers. The slab's free faces can set its gap. The melt's height is fixed by an assumed volume for each oxide, which the added thickness mostly repeats.", "note": "This is one small glass. Its step scatters from glass to glass by 0.6 to 1.2 V, depending on the layer, so only the mean of many is a prediction. A state's shares are as our DFT code divides it among the atoms, and another division would give other shares.", "caution": "Some of these results are doubtful; see the notes after them.", "zero_of_the_shifts": "The blank only adds HfO₂ to HfO₂, which should shift nothing, yet its vacuum step lies 0.41 ± 0.05 V from that of the stack with no layer, for an unknown cause. So the zero of these shifts is unsure by about that much, and those from the blank were mostly more negative than the measured ones.", "threshold_shift_of_all_cells_V": {"mean": -0.766, "standard_error": 0.071, "cells": 128, "mean_from_the_stack_with_no_layer": -0.356}, "r2SCAN": {"vacuum_step_hafnia_less_silica_eV": -0.422, "slab_gap_eV": 4.144, "highest_filled_state_shares": {"O": 0.96, "Si": 0.0, "Hf": 0.04, "Sm": 0.0, "Pm": 0.0}, "lowest_empty_state_shares": {"O": 0.6, "Si": 0.04, "Hf": 0.18, "Sm": 0.09, "Pm": 0.09}, "threshold_shift_V": -0.608, "largest_force_left_eV_per_angstrom": 0.06, "dopants": {"Pm": {"effective_coordination_number": 5.93, "oxygen_bond_angstrom": 2.424, "share_of_its_oxygens_on_Si": 0.53, "share_of_its_oxygens_on_Hf": 0.53}, "Sm": {"effective_coordination_number": 5.08, "oxygen_bond_angstrom": 2.315, "share_of_its_oxygens_on_Si": 0.44, "share_of_its_oxygens_on_Hf": 0.52}}, "Si_O_Si_bridges": 38, "oxygens_on_one_Si": 20, "O_O_bonds": 0}, "structure_from_the_learned_potentials": {"cell_angstrom": [10.5, 10.5, 31.0], "elements": "O Si O Si O O Si Si O Si O Si O O O O Si O O O O Si Si O O O Si O O O O O Si O O O O Si O O O O Si O O Si Si Si O O O Si O O Si O O O O O O Si Si O O O O O Si Si Si Si O Hf O O Hf O O O Hf Hf O O O Hf O Hf O Hf O O Hf O O O O Hf O O O O O Hf Hf O O Hf Hf O O Hf Hf O Hf O O Hf O O O O O O O O Hf O Hf O Hf O O O O O O Hf O O O Hf Hf Hf O O Sm O O Sm Pm O Sm Sm O Pm Pm O O O O O O O Sm O O O O Pm Sm Pm Pm O", "tags": "001110000111110001010111100110010101011101101011111100110110000000000011112222222112121111212222121111112121222222222121111222211122121211112111111111111111111111111111111111", "positions_angstrom": [[10.264, 2.8, 5.497], [2.263, 7.018, 7.041], [7.29, 6.773, 13.82], [6.761, 10.43, 12.044], [3.103, 6.738, 11.263], [3.798, 2.827, 8.286], [10.419, 5.594, 7.537], [8.931, 3.667, 6.006], [3.517, 6.931, 6.038], [7.069, 5.822, 15.12], [4.433, 0.89, 10.12], [3.986, 2.409, 9.842], [7.449, 3.798, 11.489], [6.459, 0.405, 15.499], [2.628, 7.058, 8.622], [5.298, 7.05, 7.862], [6.586, 6.3, 8.454], [7.863, 9.528, 12.796], [7.691, 7.498, 8.519], [8.981, 6.839, 10.777], [1.378, 5.684, 6.858], [5.789, 9.459, 18.902], [5.102, 0.216, 14.597], [9.13, 2.462, 9.975], [0.672, 0.654, 10.91], [4.754, 1.205, 6.345], [3.985, 2.627, 6.682], [6.028, 9.394, 10.982], [0.731, 2.412, 21.721], [5.816, 10.239, 8.315], [1.142, 0.468, 6.127], [3.938, 8.839, 9.895], [9.658, 3.0, 8.567], [7.257, 9.883, 18.343], [2.437, 2.69, 6.133], [1.962, 1.385, 13.105], [10.167, 6.987, 8.313], [6.035, 4.553, 11.062], [5.088, 3.411, 10.431], [5.652, 0.543, 13.052], [7.506, 3.908, 5.219], [1.422, 8.569, 10.642], [5.076, 9.966, 9.767], [3.308, 9.922, 7.437], [8.907, 2.008, 12.7], [5.055, 7.336, 6.275], [0.509, 9.782, 10.026], [9.087, 7.61, 9.392], [6.318, 5.717, 9.946], [7.195, 1.104, 11.014], [9.501, 9.17, 9.834], [1.445, 1.929, 11.669], [1.452, 8.335, 6.533], [1.031, 9.946, 8.534], [2.739, 7.767, 10.076], [2.606, 2.542, 10.67], [5.306, 8.948, 6.051], [0.738, 3.36, 12.028], [5.305, 5.244, 12.298], [5.923, 6.235, 5.409], [10.247, 4.506, 8.719], [1.723, 9.815, 7.112], [6.281, 4.722, 5.981], [6.855, 5.044, 7.47], [4.933, 3.802, 6.053], [8.547, 2.899, 7.388], [9.44, 5.187, 6.316], [0.447, 2.175, 7.982], [0.943, 2.064, 6.412], [4.836, 10.209, 7.01], [3.704, 5.319, 15.131], [8.19, 2.335, 11.287], [10.379, 10.325, 19.353], [1.336, 9.072, 20.383], [0.638, 6.345, 25.717], [0.632, 8.787, 25.779], [9.387, 2.399, 25.356], [2.383, 6.394, 23.758], [4.133, 6.344, 25.716], [2.384, 1.147, 23.774], [2.383, 7.64, 25.348], [2.063, 2.049, 15.02], [0.037, 8.879, 13.732], [9.384, 9.119, 23.965], [1.898, 1.666, 17.239], [5.886, 2.399, 25.356], [7.633, 0.078, 22.179], [5.845, 0.887, 21.687], [8.013, 7.649, 20.732], [2.263, 6.432, 21.67], [5.881, 6.398, 23.758], [6.791, 2.255, 20.499], [0.636, 4.982, 24.24], [2.384, 3.865, 23.959], [7.635, 8.787, 25.78], [0.635, 3.544, 25.775], [0.284, 3.138, 15.13], [9.384, 7.643, 25.349], [4.293, 2.449, 21.644], [9.37, 2.791, 19.999], [5.728, 9.71, 20.501], [7.793, 5.087, 22.043], [2.583, 0.21, 19.922], [4.101, 4.023, 20.441], [4.134, 10.234, 24.256], [4.821, 0.131, 18.211], [9.387, 6.395, 23.762], [3.322, 1.521, 18.547], [7.636, 10.235, 24.259], [5.886, 3.87, 23.961], [7.636, 1.102, 25.733], [2.385, 2.397, 25.357], [0.634, 10.234, 24.257], [9.388, 3.865, 23.957], [7.638, 4.981, 24.238], [0.638, 1.1, 25.733], [4.133, 8.785, 25.777], [0.592, 3.892, 20.24], [4.136, 1.099, 25.732], [4.623, 3.081, 18.557], [4.014, 5.338, 22.078], [2.488, 5.324, 19.953], [9.428, 5.338, 19.956], [5.886, 9.123, 23.969], [7.638, 3.544, 25.771], [5.885, 1.151, 23.774], [5.884, 7.641, 25.348], [10.102, 6.234, 16.918], [9.336, 6.484, 21.61], [0.857, 10.328, 22.004], [4.134, 4.981, 24.24], [2.384, 9.12, 23.966], [0.781, 4.281, 18.227], [9.385, 1.146, 23.776], [3.058, 8.029, 20.861], [7.633, 6.347, 25.711], [7.487, 4.027, 18.129], [2.457, 1.34, 21.683], [0.622, 5.112, 22.001], [0.535, 7.671, 21.665], [4.134, 3.542, 25.773], [0.08, 0.48, 17.438], [1.402, 6.324, 17.698], [7.706, 4.032, 20.178], [7.221, 6.604, 16.539], [2.996, 4.011, 14.44], [2.022, 8.841, 14.781], [4.364, 9.237, 14.383], [8.079, 4.547, 15.081], [9.234, 7.473, 12.779], [8.813, 7.928, 18.116], [4.056, 10.499, 22.247], [9.514, 1.021, 21.379], [9.628, 3.95, 13.519], [2.438, 2.748, 19.966], [5.799, 7.374, 21.373], [6.801, 1.559, 17.517], [5.56, 7.85, 18.769], [5.814, 5.147, 20.065], [5.409, 5.352, 15.207], [1.003, 0.3, 15.429], [3.267, 6.53, 14.095], [0.706, 7.686, 19.001], [3.284, 5.465, 16.695], [2.128, 5.155, 12.53], [9.162, 1.758, 17.048], [0.194, 5.827, 13.137], [3.948, 1.23, 15.174], [1.958, 7.828, 16.533], [5.488, 5.663, 17.796], [9.508, 4.081, 16.996], [9.251, 0.108, 14.452], [5.132, 7.444, 12.741], [9.54, 9.513, 16.638]]}, "structure_after_r2SCAN": {"cell_angstrom": [10.5, 10.5, 31.0], "elements": "O Si O Si O O Si Si O Si O Si O O O O Si O O O O Si Si O O O Si O O O O O Si O O O O Si O O O O Si O O Si Si Si O O O Si O O Si O O O O O O Si Si O O O O O Si Si Si Si O Hf O O Hf O O O Hf Hf O O O Hf O Hf O Hf O O Hf O O O O Hf O O O O O Hf Hf O O Hf Hf O O Hf Hf O Hf O O Hf O O O O O O O O Hf O Hf O Hf O O O O O O Hf O O O Hf Hf Hf O O Sm O O Sm Pm O Sm Sm O Pm Pm O O O O O O O Sm O O O O Pm Sm Pm Pm O", "tags": "001110000111110001010111100110010101011101101011111100110110000000000011112222222112121111212222121111112121222222222121111222211122121211112111111111111111111111111111111111", "positions_angstrom": [[10.264, 2.8, 5.497], [2.263, 7.018, 7.041], [7.333, 6.749, 13.673], [6.728, 10.476, 12.037], [3.324, 6.801, 11.201], [3.798, 2.827, 8.286], [10.419, 5.594, 7.537], [8.931, 3.667, 6.006], [3.517, 6.931, 6.038], [7.198, 5.813, 14.993], [4.397, 0.88, 10.112], [4.093, 2.426, 9.821], [7.538, 3.785, 11.478], [6.535, 0.465, 15.391], [2.628, 7.058, 8.622], [5.298, 7.05, 7.862], [6.586, 6.3, 8.454], [7.808, 9.582, 12.81], [7.691, 7.498, 8.519], [8.959, 6.728, 10.721], [1.378, 5.684, 6.858], [5.968, 9.315, 18.665], [5.202, 0.187, 14.493], [9.148, 2.416, 9.95], [0.833, 0.662, 10.828], [4.754, 1.205, 6.345], [3.985, 2.627, 6.682], [5.969, 9.398, 11.024], [0.907, 2.367, 21.315], [5.816, 10.239, 8.315], [1.142, 0.468, 6.127], [3.951, 8.879, 9.766], [9.658, 3.0, 8.567], [7.43, 9.762, 18.113], [2.437, 2.69, 6.133], [2.156, 1.398, 13.006], [10.167, 6.987, 8.313], [6.109, 4.508, 11.025], [5.329, 3.327, 10.26], [5.668, 0.742, 12.989], [7.506, 3.908, 5.219], [1.502, 8.549, 10.649], [5.086, 9.982, 9.764], [3.308, 9.922, 7.437], [8.932, 1.933, 12.647], [5.055, 7.336, 6.275], [0.574, 9.754, 10.041], [9.089, 7.578, 9.395], [6.351, 5.73, 9.955], [7.198, 1.071, 10.929], [9.564, 9.106, 9.925], [1.579, 1.924, 11.597], [1.452, 8.335, 6.533], [1.031, 9.946, 8.534], [2.822, 7.787, 10.048], [2.791, 2.704, 10.736], [5.306, 8.948, 6.051], [0.769, 3.289, 11.864], [5.259, 5.099, 12.226], [5.923, 6.235, 5.409], [10.247, 4.506, 8.719], [1.723, 9.815, 7.112], [6.281, 4.722, 5.981], [6.855, 5.044, 7.47], [4.933, 3.802, 6.053], [8.547, 2.899, 7.388], [9.44, 5.187, 6.316], [0.447, 2.175, 7.982], [0.943, 2.064, 6.412], [4.836, 10.209, 7.01], [3.917, 5.305, 15.013], [8.204, 2.279, 11.254], [10.471, 10.179, 19.058], [1.506, 8.989, 20.061], [0.823, 6.272, 25.36], [0.818, 8.714, 25.422], [9.572, 2.326, 24.999], [2.569, 6.322, 23.402], [4.318, 6.271, 25.359], [2.57, 1.074, 23.418], [2.569, 7.568, 24.991], [2.111, 2.106, 14.921], [0.112, 9.156, 13.423], [9.569, 9.046, 23.609], [1.932, 1.659, 17.039], [6.072, 2.326, 24.999], [7.791, -0.043, 21.852], [6.022, 0.749, 21.346], [8.199, 7.508, 20.327], [2.457, 6.359, 21.335], [6.066, 6.326, 23.401], [7.119, 2.064, 20.134], [0.822, 4.909, 23.884], [2.57, 3.792, 23.602], [7.82, 8.714, 25.424], [0.82, 3.471, 25.418], [0.402, 3.208, 14.911], [9.57, 7.57, 24.992], [4.521, 2.351, 21.28], [9.629, 2.737, 19.398], [5.921, 9.483, 20.275], [7.984, 4.998, 21.683], [2.711, 0.132, 19.556], [4.298, 3.932, 20.119], [4.32, 10.161, 23.9], [5.021, 0.03, 18.027], [9.572, 6.322, 23.405], [3.487, 1.422, 18.195], [7.821, 10.162, 23.902], [6.071, 3.797, 23.604], [7.821, 1.029, 25.377], [2.57, 2.324, 25.0], [0.82, 10.161, 23.9], [9.574, 3.792, 23.6], [7.823, 4.908, 23.881], [0.823, 1.027, 25.376], [4.318, 8.712, 25.42], [0.838, 3.851, 19.853], [4.321, 1.026, 25.375], [4.841, 2.942, 18.222], [4.236, 5.277, 21.738], [2.697, 5.198, 19.69], [9.591, 5.232, 19.576], [6.071, 9.05, 23.612], [7.824, 3.471, 25.414], [6.07, 1.078, 23.418], [6.069, 7.568, 24.991], [10.229, 6.265, 16.556], [9.537, 6.389, 21.252], [1.062, 10.263, 21.658], [4.32, 4.908, 23.883], [2.569, 9.047, 23.609], [1.068, 4.36, 17.872], [9.571, 1.073, 23.419], [3.22, 7.937, 20.485], [7.818, 6.274, 25.355], [7.517, 3.925, 17.845], [2.627, 1.258, 21.33], [0.796, 5.048, 21.63], [0.709, 7.597, 21.339], [4.319, 3.469, 25.416], [0.118, 0.422, 17.172], [1.527, 6.401, 17.292], [7.908, 3.934, 19.832], [7.377, 6.603, 16.406], [3.191, 3.96, 14.422], [2.164, 9.111, 14.451], [4.662, 9.163, 14.111], [8.198, 4.556, 14.93], [9.397, 7.539, 12.707], [8.983, 7.884, 17.85], [4.215, 10.428, 21.884], [9.629, 0.947, 20.942], [9.682, 4.07, 13.269], [2.662, 2.659, 19.619], [6.027, 7.178, 21.014], [6.925, 1.488, 17.426], [5.687, 7.716, 18.501], [6.018, 5.057, 19.771], [5.598, 5.253, 15.124], [0.933, 0.424, 15.207], [3.531, 6.471, 13.941], [0.804, 7.606, 18.696], [3.504, 5.58, 16.558], [2.425, 5.021, 12.339], [9.158, 1.62, 16.66], [0.468, 5.89, 12.942], [3.891, 0.944, 15.148], [2.058, 7.982, 16.209], [5.672, 5.611, 17.574], [9.636, 4.027, 16.824], [9.195, 0.198, 14.353], [5.266, 7.381, 12.654], [9.642, 9.43, 16.363]]}, "notes_on_the_results": {"known_limit": "Where our DFT code holds a lanthanide's 4f shell in the core, it uses pslibrary's PAW files with an added f projector. That projector was set by agreement with VASP, so a repeat in VASP isn't wholly independent. "}, "run_times": ["melt and quench of 2 cells with the learned potential PET-MAD, 64 runs (174 atoms): 3,325 to 5,804 s each on 4 vCPUs (AMD EPYC, Intel Xeon).", "r²SCAN relaxation in our DFT code, 128 runs (174 atoms): 193 to 1,130 s each on 16 vCPUs (AMD EPYC, Intel Xeon).", "HSE06 single point in our DFT code, 4 runs (174 atoms): 570 to 1,102 s each on 16 vCPUs (AMD EPYC, Intel Xeon)."]}